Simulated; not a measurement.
{"formula": "Hg2Ru2O7", "space_group": "Fd-3m", "property": "magnetic ordering temperature, exchange couplings and magnons", "method": {"name": "r²SCAN linear response, with a classical Monte Carlo", "program": "The DFT code and UppASD 6.0.2"}, "notes": ["The spins are turned slightly, with all the electrons free to relax, and the energy is mapped on E = −Σ J e·e over pairs of unit vectors, so a positive J favours parallel spins.", "The Curie–Weiss temperature is much rougher than an ordering temperature, and can have the wrong sign where couplings compete.", "A coupling's neighbours are the number of such pairs that an atom of its first site has, on average.", "With the same couplings, quantum spins S would have mean-field and Curie–Weiss temperatures (S + 1)/S times as large as these classical ones.", "An element's sites are numbered as they come in the structure.", "The values leave out spin–orbit coupling.", "The remaining notes are on the crystal's structure and ground state.", "The ground state's band edges weren't searched for again with spin–orbit coupling, so its gap with that may be too wide. The ground state's two gaps alone don't show whether spin–orbit coupling has inverted the bands.", "The magnetic orders were compared without spin–orbit coupling, which is strong on Ru, and can change which is lowest.", "r²SCAN can choose the wrong magnetic order, or give one to a crystal that really has none."], "caution": "Some of these results are doubtful; see the notes after them.", "structure": {"origin_choice": 2, "cell": {"a": 10.225}, "sites": [["Hg", "16c", 0, 0, 0], ["Ru", "16d", 0.5, 0.5, 0.5], ["O", "8a", 0.125, 0.125, 0.125], ["O", "48f", 0.4333, 0.125, 0.125]], "relaxed_in": "r²SCAN", "starting_structure": "a measured one from the Crystallography Open Database"}, "values": {"neel_temperature_K": 39, "mean_field_temperature_K": 175, "curie_weiss_temperature_K": -410, "model_keeps_the_order": true, "magnon_bandwidth_meV": 102, "fastest_magnon_speed_km_per_s": 31, "slowest_magnon_speed_km_per_s": 25, "mean_spins_with_what_they_induce_μB": {"Ru": 2.49}, "chief_couplings": [{"pair": "Ru–Ru", "distance_Å": 3.61, "neighbours": 2, "spins": "opposed", "J_meV": -36.5}, {"pair": "Ru–Ru", "distance_Å": 3.61, "neighbours": 2, "spins": "opposed", "J_meV": -13.8}, {"pair": "Ru–Ru", "distance_Å": 3.61, "neighbours": 2, "spins": "parallel", "J_meV": -4.1}, {"pair": "Ru–Ru", "distance_Å": 6.26, "neighbours": 6, "spins": "parallel", "J_meV": 2.1}, {"pair": "Ru–Ru", "distance_Å": 6.26, "neighbours": 2, "spins": "parallel", "J_meV": 1.3}, {"pair": "Ru–Ru", "distance_Å": 6.26, "neighbours": 4, "spins": "opposed", "J_meV": 0.5}, {"pair": "Ru–Ru", "distance_Å": 8.08, "neighbours": 12, "spins": "67% opposed", "J_meV": {"from": -1.3, "to": -0.5}}]}, "measured": ["The measured magnetic order is antiferromagnetic, in a slightly distorted low-temperature phase, at 1.6 K, by nuclear magnetic resonance, on a powder (Yoshida et al., arXiv:1011.0049, 2010).", "The measured Néel temperature is 108 K, from the heat capacity (Klein et al., Journal of Materials Chemistry, 2007).", "A real order can be non-collinear, or repeat over a longer distance than any of the few arrangements that are calculated.", "Measured: Néel temperature 107 K (pyrochlore, coincides with metal-insulator transition)."], "ground_state": {"method": "r²SCAN", "program": "dft", "energy_above_hull_meV_per_atom": 0, "magnetic_order": "antiferromagnetic"}, "notes_on_the_results": {"notes": ["In this calculation it has a gap of only 0.09 eV. That is judged on a k-mesh, between whose points so narrow a gap may close. The moment on O2 (0.17 μB) counts as induced, and not as a spin. Induced moments are by Hirshfeld's partitioning.", "All of one atom's couplings add up to: Ru +106 meV. In such a sum each counts as positive where it favours this order. The model fades them out between 7 and 14 Å, and each sum is of the faded ones, though the chief couplings are given whole. Pairs that the crystal's symmetry relates have different couplings in this order, which no Heisenberg model on a rigid lattice would give. One cause may be that the order strains the cell, so that the pairs' lengths differ from those listed by up to 0.03 Å. The couplings are therefore averaged for all but the magnons, and then add up to: Ru +45.3 meV. In the model, parallel spins lie 76 meV per spin above this order, with the structure held.", "In the model this order is stable against every small turn, so no spiral, canting or other order lies lower.", "Couplings that oppose this order cancel 51% of those that favour it. The Monte Carlo's figure is sensitive to errors in that share.", "The magnons are from linear spin-wave theory without anisotropy. The highest magnons lie above this calculation's gap of about 0.09 eV, though the theory assumes that they lie far below the electrons' own excitations. So their bandwidth may be far too high.", "The response is on a k-mesh of 245 points, with a smearing of 0.1 eV. The DFT code warned that this smearing is too wide for a gap on that mesh, so the couplings may be far from those at 0 K.", "The remaining notes are on the crystal's structure and ground state.", "In its magnetic order, a distortion shifts atoms by up to 0.05 Å, which is averaged out in the structure that is given.", "Without a U, the gap in r²SCAN of a compound with moments on an open d shell can be several times too narrow."]}, "run_times": {"this_property": ["r²SCAN single point (44 atoms, 36 k-points, spin-polarised, light settings): 15 s on 16 vCPUs (AMD EPYC).", "r²SCAN single point with exchange couplings (44 atoms, 245 k-points, spin-polarised): 8.2 min on 60 vCPUs (Intel Xeon).", "UppASD, classical Heisenberg Monte Carlo temperature scan with the model's ground state and spin waves (8 spins and 680 couplings per cell, supercells of some thousands of spins): 2.9 min on 2 vCPUs (AMD EPYC).", "Together these used 8.3 vCPU-hours."]}}